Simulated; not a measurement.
{"formula": "YCu3S3", "space_group": "R-3", "property": "dielectric response", "method": {"name": "r²SCAN perturbation theory, at 0 K", "program": "dft", "known_error": "In our tests against measurements, in r²SCAN, electronic permittivities over 5, in transition metals' compounds, were typically 16% too high (12 crystals), and static ones under 20 in those compounds were 13% off (10, mostly measured at room temperature)."}, "notes": ["Our six compounds of Cu had electronic permittivities 15 to 38% too high.", "The indices and the reflectance, at normal incidence, hold well below the gap and above the vibrations, and the polarisability is by Clausius and Mossotti's relation. A single permittivity is a mean over directions, and the single index and the reflectance follow from the mean electronic permittivity. The principal indices are listed lowest first, and the birefringence is their spread.", "Tensors have x along a and y in the plane of a and b, and a Born tensor is that of the atom at its site's listed position, with a row for each direction of the field.", "The listed frequencies are harmonic, at Γ and transverse, with each degenerate set given once. Stability away from Γ wasn't calculated.", "The remaining notes are on the crystal's structure and ground state.", "r²SCAN puts Cu's and Ag's filled d levels too high, so such a compound's gap is typically 0.6 to 1.1 eV too narrow, and can close."], "caution": "Some of these results are doubtful; see the notes after them.", "structure": {"cell": {"a": 6.658, "c": 19.115}, "sites": [["Y", "6c", 0, 0, 0.1665], ["Cu", "18f", 0.0001, 0.3389, 0.6237], ["S", "18f", -0.0002, 0.334, 0.0824]], "relaxed_in": "r²SCAN", "starting_structure": "a calculated one from the Materials Project"}, "values": {"static_permittivity": 15.1, "electronic_permittivity": 8.79, "ionic_permittivity": 6.35, "refractive_index": 2.96, "principal_refractive_indices": [2.901, 2.901, 3.086], "birefringence": 0.185, "reflectance_below_the_gap": 0.245, "electronic_polarisability_Å3_per_formula_unit": 21.1, "static_permittivity_tensor": [[14.0, 0, 0], [0, 14.0, 0], [0, 0, 17.4]], "electronic_permittivity_tensor": [[8.42, 0, 0], [0, 8.42, 0], [0, 0, 9.53]], "born_charges_e": [{"site": "Y", "mean": 4.48, "tensor": [[4.03, -0.01, 0], [0.01, 4.03, 0], [0, 0, 5.4]]}, {"site": "Cu", "mean": 0.69, "tensor": [[0.77, 0.04, -0.03], [0.02, 0.71, 0.09], [-0.06, 0.17, 0.59]]}, {"site": "S", "mean": -2.19, "tensor": [[-2.26, 0.38, 0.24], [0.39, -1.91, 0.44], [0.34, 0.61, -2.39]]}], "infrared_active_frequencies_cm-1": [84, 89, 97, 108, 120, 156, 213, 225, 259, 283, 302, 328], "permittivity_that_each_adds": [0.09, 0.03, 0.05, 0.52, 0.11, 0.09, 2.21, 2.45, 0.41, 0.26, 0.15, 0.0], "other_optical_frequencies_cm-1": [74, 83, 84, 97, 102, 111, 122, 158, 240, 262, 267, 312, 314, 323], "highest_polar_longitudinal_frequency_cm-1": 328}, "ground_state": {"method": "r²SCAN", "program": "dft", "energy_above_hull_meV_per_atom": 0, "magnetic_order": "none"}, "notes_on_the_results": {"notes": ["The k-mesh may be coarse for the vibrations. It wasn't refined further, since a small error in their forces would change the static permittivity by under 4%.", "Of the 6.35 that the ions add to the mean permittivity, 2.45 comes from the vibration at 225 cm⁻¹ (kinetic energy 69% S, 18% Cu and 13% Y), 2.21 from that at 213 cm⁻¹ (56% S and 40% Y) and 0.52 from that at 108 cm⁻¹ (86% Cu). The polar vibrations' mean frequency, weighted by what each adds and taken over inverse squares, is 191 cm⁻¹. That leaves out those under 89 cm⁻¹, which together add only 0.09.", "The lowest optical vibration's kinetic energy is 84% Cu and 15% S, and the highest one's 97% S.", "The structure's symmetry forbids piezoelectricity.", "The remaining notes are on the crystal's structure and ground state.", "An estimate puts this formula's other structure higher. It rests on a stored DFT result in the DFT code's r²SCAN+rVV10, shifted by a fit to the scale of the DFT code's r²SCAN. Only the shift depends on a structure that a learned potential relaxed."]}, "run_times": {"this_property": ["r²SCAN DFPT Γ-point phonons, permittivity and Born charges with their ground state (14 atoms, 4×4×4 k-mesh, further k-points of its own for the field's response): 5.4 min on 4 vCPUs (Intel Xeon 6975P-C)."]}}